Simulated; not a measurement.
{"formula": "Fe2Rh9Zn", "space_group": "P4/mmm", "property": "relaxed structure and formation energy", "method": {"name": "r²SCAN", "program": "dft", "known_error": "On magnetic metals in our tests, it missed measured formation enthalpies by 0.08 eV per atom and volumes by 2% on average. Its competing phases and elements may have used any of our builds. Put on one zero, their energies agreed within 0.13 meV per atom in nine of ten, but about one magnetic run in fifty ended in another state."}, "notes": ["A learned potential took the relaxation's first steps, and DFT finished it. No distortion of lower symmetry was looked for, except any that an order of spins or orbitals brings, so the crystal may be unstable against one.", "The hull is built from a list of measured and predicted phases of these elements, in the same method. Most of those were relaxed by a learned potential and then loosely by DFT, which in a few left the potential's cell as it was.", "In our tests the cohesive energies of 22 transition metals missed by 0.4 eV per atom on average, and a compound carries its elements' errors in proportion.", "The states at the Fermi level are averaged over about 0.1 eV.", "A label such as Rh1 counts that element's sites, in the structure's order.", "The formation energy is relative to ferromagnetic bcc Fe, fcc Rh and hcp Zn.", "Our list of phases has no other structure of this formula, so none was compared.", "r²SCAN puts the magnetic metals Cr, Fe and Co too low in energy beside many of their compounds, so one that has been made can seem unstable, most of all where that element is among its competing phases. In our tests, the formation energies of CoSb, Co₂P, Zr₂Co, HfCo₂, FeGe, FeSi and Cr₃Si lay about 0.1 to 0.2 eV per atom above measured ones, but those of Pt's alloys with Cr or Fe (CrPt₃, FePt, FePt₃ and Fe₃Pt) lay about as far below.", "r²SCAN can give a metal moments that are too large, or that the real one lacks, and can choose the wrong order."], "structure": {"cell": {"a": 3.781, "c": 11.356}, "sites": [["Fe", "2g", 0, 0, 0.3317], ["Rh", "1c", 0.5, 0.5, 0], ["Rh", "2e", 0, 0.5, 0.5], ["Rh", "2h", 0.5, 0.5, 0.3355], ["Rh", "4i", 0, 0.5, 0.1694], ["Zn", "1a", 0, 0, 0]], "relaxed_in": "r²SCAN", "before_relaxation": {"source": "a calculated one from the Alexandria database", "space_group": "P4/mmm", "cell": {"a": 3.815, "c": 11.463}, "sites": [["Fe", "2g", 0, 0, 0.3318], ["Rh", "1c", 0.5, 0.5, 0], ["Rh", "2e", 0, 0.5, 0.5], ["Rh", "2h", 0.5, 0.5, 0.3352], ["Rh", "4i", 0, 0.5, 0.1705], ["Zn", "1a", 0, 0, 0]]}}, "values": {"formation_energy_eV_per_atom": -0.119, "energy_above_hull_meV_per_atom": 61, "cohesive_energy_eV_per_atom": 5.1, "band_gap_eV": 0.0, "states_at_fermi_level_per_eV_per_atom": 0.88, "unenhanced_sommerfeld_coefficient_mJ_per_K2_per_mol_of_atoms": 2.08, "density_g_per_cm3": 11.28, "volume_Å3_per_atom": 13.53, "magnetic_order": "antiferromagnetic", "kind_of_order_is_decided_in_this_method": true, "net_moment_μB_per_formula_unit": 0.0, "dimensions_of_bonding": 3, "is_polar": false, "nearest_neighbours_Å": {"Fe–Rh": 2.64, "Rh–Rh": 2.66, "Rh–Zn": 2.67}, "neighbours": {"Fe": "12 Rh (4 at 2.64, 4 at 2.67 and 4 at 2.69 Å) [cuboctahedron]", "Rh1": "4 Zn at 2.67 Å and 8 Rh at 2.70 Å [cuboctahedron]", "Rh2": "8 Rh (4 at 2.66 and 4 at 2.67 Å) and 4 Fe at 2.69 Å [cuboctahedron]", "Rh3": "8 Rh (4 at 2.66 and 4 at 2.67 Å) and 4 Fe at 2.67 Å [cuboctahedron]", "Rh4": "2 Fe at 2.64 Å, 8 Rh (6 at 2.67 and 2 at 2.70 Å) and 2 Zn at 2.70 Å [cuboctahedron]", "Zn": "12 Rh (4 at 2.67 and 8 at 2.70 Å) [cuboctahedron]"}, "shortest_distances_of_other_pairs_Å": {"Fe–Zn": 3.77, "Fe–Fe": 3.78, "Zn–Zn": 3.78}, "lowest_mixture_of_other_formulas": [{"formula": "Rh", "share_of_atoms": 0.5}, {"formula": "Fe3Rh4Zn", "space_group": "R-3m", "share_of_atoms": 0.333, "formation_energy_eV_per_atom": -0.339, "structure_is_by_analogy": true}, {"formula": "FeRh2Zn", "space_group": "Fm-3m", "share_of_atoms": 0.167, "formation_energy_eV_per_atom": -0.398, "structure_is_from": "the Materials Project"}], "energy_above_that_mixture_meV_per_atom": 61}, "run_times": {"relaxation_and_ground_state": ["The learned potential PET-OMat, first guess at the structure, which DFT may not use (12 atoms): 9 s on 4 vCPUs (Intel Xeon).", "r²SCAN single point, 8 runs (12 atoms): from 13 s (243 k-points, light settings) to 38 s (196 k-points, spin-polarised, light settings) on 4 vCPUs (Intel Xeon), summing to 3.8 min.", "r²SCAN single point, 12 runs (spin-polarised): from 13 s (24 atoms, 98 k-points, light settings) to 35 s (24 atoms, 128 k-points, light settings) on 16 vCPUs (Intel Xeon), summing to 4.3 min.", "r²SCAN relaxation, 3 runs (12 atoms, spin-polarised): from 24 s (256 k-points, 5 steps) to 30 s (256 k-points, 4 steps) on 16 vCPUs (Intel Xeon), summing to 83 s.", "r²SCAN single point with band energies (12 atoms, 486 k-points, bands at 126 k-points, spin-polarised): 53 s on 16 vCPUs (Intel Xeon).", "Together these used 2.0 vCPU-hours."]}}